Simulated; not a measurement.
{"formula": "SrLaNi10", "space_group": "Pmmm", "property": "orbital make-up of the electronic states", "method": {"name": "r²SCAN, with Löwdin's projections of the states", "program": "our DFT code", "known_error": "In our tests on 61 crystals, our DFT code and VASP agreed within 0.05 eV on a centre and 1 point on a share nine times in ten, but another choice of orbitals often changes a share by 10 to 60% of itself, and typically moves a centre by 0.1 eV, or by 0.3 for an early metal's d and 0.7 for a metal's p."}, "notes": ["Our DFT code projects the states on free atoms' orbitals, made orthogonal by Löwdin's method, and our own script averages over energy, so counts and shares are approximate.", "A shell's centre is the mean energy of the middle 80% of its filled states, over all its element's atoms, and its marks are the means around their 10% and 90% points. Its count includes its share of the bonds, so a formally empty shell has one too.", "Energies are from the Fermi level, and states are counted down to −12 eV, or −17 for La 5d. A shell may have gaps between its marks, so its centre is a mean and needn't be a level. Weight in a distant band can pull a mark far out, and the centre too.", "Densities of states are of both spins, and are converged to about 5%, except beside narrow peaks and in dips. Those at the Fermi level are averaged over about 0.1 eV, so beside a steep edge they take in its tail.", "The rest of the states lies in shells that aren't named, such as most elements' outer s, or in no orbital, as between the atoms. Most metals' empty p shells aren't projected on, so their neighbours' counts and shares take in part of that weight.", "The empty d shell of Sr is projected on for the shares, and not for the counts.", "The d shells of Sr and La are wide enough to take in part of the neighbours' states, so their weight in the filled states and at the Fermi level can be too high.", "The f shell of La is empty in the free atom, so its count is mixed in from other states, and its weight in the filled states and at the Fermi level depends much on the projection.", "The remaining notes are on the crystal's structure and ground state.", "r²SCAN can give a metal moments that are too large, or that the real one lacks, and can choose the wrong order."], "structure": {"cell": {"a": 3.917, "b": 4.989, "c": 8.633}, "sites": [["Sr", "1a", 0, 0, 0], ["La", "1g", 0, 0.5, 0.5], ["Ni", "1d", 0.5, 0, 0.5], ["Ni", "1f", 0.5, 0.5, 0], ["Ni", "2q", 0, 0, 0.3365], ["Ni", "2r", 0, 0.5, 0.1702], ["Ni", "4v", 0.5, 0.2512, 0.252]], "relaxed_in": "r²SCAN", "starting_structure": "a calculated one from the Alexandria database"}, "values": {"filled_shells": {"La 5d": {"electrons_per_atom": 2.6, "centre_eV": -2.93, "lower_mark_eV": -5.1, "upper_mark_eV": -0.9}, "La 4f": {"electrons_per_atom": 0.3, "centre_eV": -1.83, "lower_mark_eV": -3.5, "upper_mark_eV": -0.4}, "Ni 3d": {"electrons_per_atom": 8.9, "centre_eV": -1.84, "lower_mark_eV": -3.4, "upper_mark_eV": -0.6}}, "states_at_the_fermi_level_per_eV_per_atom": 0.72, "mean_states_per_eV_per_atom_in_ranges_from_the_fermi_level": {"−1.5 to 0 eV": 2.2, "−0.3 to 0 eV": 0.97, "0 to 0.3 eV": 0.67, "0 to 1.5 eV": 0.54}, "shares_at_the_fermi_level_percent": {"Ni 3d": 81, "La 5d": 2, "Sr 4d": 2, "La 4f": 1, "the rest": 14}, "states_at_the_fermi_level_per_eV_per_atom_of_its_element": {"Sr 4d": 0.18, "La 5d": 0.21, "La 4f": 0.045, "Ni 3d": 0.7}}, "ground_state": {"method": "r²SCAN", "program": "our DFT code", "energy_above_hull_meV_per_atom": 20, "magnetic_order": "ferromagnetic"}, "notes_on_the_results": {"notes": ["Within 1.5 eV of the Fermi level the density of states, per eV and atom and averaged over about 0.1 eV, is highest (3.03) at −1.25 eV. Within 1.5 eV of the Fermi level it is lowest (0.35) at +0.90 eV."]}, "run_times": {"this_property": ["Our DFT code, r²SCAN single point with density of states, 2 runs (12 atoms, 252 k-points, 1,768-point k-mesh for the density of states, spin-polarised): 73 to 98 s each on 16 vCPUs (AMD EPYC).", "Of these, the runs added for the analysis of the shells (methods run: r²SCAN) used 19 vCPU-minutes.", "Of these, the runs added for the analysis of the Fermi level (methods run: r²SCAN) used 26 vCPU-minutes.", "A calculation may also rest on runs that weren't added for it."]}}